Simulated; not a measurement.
{"material": "amorphous Al₃₇Si₂₆La₂₂Y₁₅ oxide", "family": "silicate glasses and oxynitrides", "design": {"base": "Al", "second": "Si", "second_percent": 26, "third": "Y", "third_percent": 15, "fourth": "La", "fourth_percent": 22, "nitrogen": 0}, "nominal_atomic_percent": {"Al": 14.07, "La": 8.37, "O": 61.98, "Si": 9.89, "Y": 5.7}, "method": "One cell of this glass, which learned potentials quenched from the melt and DFT then relaxed. One cell's values scatter about the glass's. Springs kept the hot anions from pairing. So fast a quench leaves more disorder than a real glass has, and the composition may really crystallise or unmix. VASP then calculated the cells in r²SCAN+rVV10 at one k-point, without spin. A cell counts as relaxed if no force is over 0.15 eV/Å. A learned potential proposes how the ions follow a strain or a field, and directions in which it slides are pinned. That can leave one cell's modulus a fifth too high. The moduli are Voigt's averages, an upper bound. Neighbours are counted within 1.32 times the cation's usual distance to its three nearest anions, and their means are over the cations. The mean bond length averages each kind of bond's median. The formation energy is from the elements' crystals and molecules, whose runs had their own cutoff and k-meshes, with no correction. The electrons' responses are plain r²SCAN's. The spectrum is of independent electrons on a finer mesh, with the empty bands raised by HSE06's shift. Tauc's line is fitted where α is 30,000 to 200,000 per cm, and no gap is given where it ends well below the cells' lowest transitions. The index is at 633 nm, from ε∞ in a finite field, with that spectrum's dispersion.", "check_against_measurements": {"summary": "Against measurements on dense films and bulk glasses of oxides and oxynitrides, this method's mean error, and its root-mean-square error in a change, were: density 1% low and 5% (45 cases); Young's modulus 18% low and 21% (29 cases); index 1% high and 3% (34 cases); dielectric constant κ 3% low and 37% (76 cases); Tauc gap 13% low and 23% (31 cases, and 1 with no value). Over amorphous materials of all sorts, they were 1% high and 2% for 50 bond lengths, and 1% high and 13% for 53 coordination numbers. No formation energy or thermal conductivity was compared.", "properties": {"density": {"bar": "met", "least_change_taken_as_resolved": "12%"}, "Young's modulus": {"bar": "missed, with an error in a change of 21% (23% among films), against a bar of 11% and 64% for predicting no change", "least_change_taken_as_resolved": "26%"}, "refractive index": {"bar": "missed, with an error in a change of 4.1% among films, against a bar of 3.5% and 19% for predicting no change", "least_change_taken_as_resolved": "7%"}, "dielectric constant κ": {"bar": "missed, with an error in a change of 37% (45% among films), against a bar of 15% and 90% for predicting no change", "least_change_taken_as_resolved": "45%"}, "Tauc gap": {"bar": "missed, with an error in a change of 23%, against a bar of 9% and 39% for predicting no change", "least_change_taken_as_resolved": "26%"}, "mean bond length": {"bar": "missed, with an error in a change of 2.7% among films, against a bar of 2% and 22% for predicting no change", "least_change_taken_as_resolved": "4%"}, "mean coordination number": {"bar": "missed, with an error in a change of 13% (15% among films), against a bar of 10% and 69% for predicting no change", "least_change_taken_as_resolved": "17%"}}}, "atoms_in_the_cell": {"Al": 14, "La": 8, "O": 62, "Si": 10, "Y": 6}, "density_g_per_cm3": 4.094, "youngs_modulus_gpa": 82.612, "mean_coordination": 5.053, "mean_bond_length_angstrom": 2.077, "formation_energy_ev_per_atom": -3.405, "static_dielectric_constant": 12.128, "refractive_index": 1.767, "tauc_gap_ev": 6.196, "bulk_modulus_gpa": 83.95, "shear_modulus_gpa": 30.918, "electronic_dielectric_constant": 3.067, "hse06_gap_between_levels_at_gamma_ev": 5.326, "failures": [], "structure_from_the_learned_potential": {"cubic_cell_side_angstrom": 11.023, "positions_angstrom": {"Al": [[3.03, 2.032, 7.205], [6.386, 4.376, 3.802], [3.953, 0.319, 2.32], [9.816, 4.615, 7.083], [10.209, 1.812, 5.857], [9.987, 1.361, 0.505], [9.008, 8.954, 6.438], [3.352, 3.072, 1.75], [1.924, 2.289, 4.254], [1.411, 5.422, 4.331], [9.434, 9.365, 0.605], [8.902, 2.248, 8.73], [0.504, 0.733, 8.58], [2.47, 7.702, 8.911]], "La": [[1.504, 9.226, 1.051], [6.714, 1.164, 5.687], [9.703, 3.446, 3.152], [4.188, 10.92, 9.854], [1.485, 8.485, 4.973], [9.218, 7.409, 3.303], [3.904, 4.374, 10.191], [7.251, 5.694, 8.903]], "O": [[1.145, 4.409, 10.347], [0.039, 6.483, 4.408], [2.687, 3.664, 7.876], [3.051, 2.489, 5.554], [8.833, 6.376, 10.427], [1.236, 3.82, 3.708], [6.022, 3.383, 5.23], [4.746, 5.13, 3.702], [9.504, 5.361, 1.665], [2.516, 6.559, 3.477], [9.892, 8.038, 7.633], [9.13, 3.953, 8.558], [5.919, 6.306, 6.493], [10.001, 3.541, 5.718], [5.528, 2.089, 9.978], [9.039, 1.466, 2.037], [10.461, 7.966, 1.012], [7.837, 7.943, 5.568], [4.751, 1.666, 7.509], [5.496, 4.034, 8.228], [7.311, 2.038, 7.89], [3.66, 10.208, 3.638], [7.076, 8.015, 8.466], [5.087, 8.894, 0.082], [3.028, 1.796, 2.908], [8.678, 1.715, 10.378], [6.109, 10.338, 8.787], [2.308, 5.336, 5.894], [8.869, 1.107, 4.968], [0.337, 1.737, 10.018], [0.787, 9.571, 3.105], [5.845, 8.686, 3.606], [3.875, 8.32, 5.461], [2.844, 6.068, 8.343], [4.964, 3.236, 1.248], [2.875, 7.411, 10.735], [8.628, 9.516, 2.211], [0.034, 2.739, 1.158], [4.484, 6.972, 1.703], [2.584, 2.533, 0.221], [0.474, 1.35, 4.688], [3.076, 10.84, 0.884], [8.467, 5.698, 6.749], [7.461, 6.997, 1.581], [3.708, 8.914, 8.658], [7.398, 3.431, 2.808], [7.3, 4.512, 0.195], [2.991, 4.806, 1.666], [8.237, 9.557, 10.352], [2.154, 0.851, 8.072], [0.332, 5.228, 7.641], [5.194, 6.32, 10.207], [10.213, 1.493, 7.619], [8.268, 10.146, 7.51], [0.092, 10.121, 8.877], [7.484, 5.701, 4.315], [5.671, 0.358, 1.847], [0.725, 7.737, 9.59], [5.485, 10.248, 5.682], [10.026, 9.365, 5.075], [10.579, 10.71, 0.732], [1.487, 8.366, 7.375]], "Si": [[0.174, 8.621, 8.309], [7.53, 9.541, 8.87], [7.389, 6.407, 5.775], [1.042, 2.914, 10.92], [4.723, 9.348, 4.521], [5.839, 2.442, 8.454], [4.464, 7.42, 0.111], [3.735, 5.883, 2.641], [1.895, 5.071, 7.467], [8.135, 5.759, 0.788]], "Y": [[4.495, 4.553, 6.126], [5.277, 8.608, 7.258], [6.5, 9.203, 1.707], [10.035, 10.878, 3.405], [6.877, 2.303, 0.976], [10.883, 6.128, 10.834]]}}, "structure_relaxed_by_dft": {"cubic_cell_side_angstrom": 11.015, "positions_angstrom": {"Al": [[3.028, 2.022, 7.197], [6.372, 4.375, 3.789], [3.949, 0.315, 2.323], [9.804, 4.621, 7.072], [10.207, 1.811, 5.853], [9.986, 1.369, 0.503], [9.002, 8.941, 6.436], [3.34, 3.077, 1.752], [1.931, 2.281, 4.251], [1.406, 5.406, 4.331], [9.433, 9.369, 0.604], [8.894, 2.247, 8.722], [0.497, 0.726, 8.571], [2.463, 7.695, 8.91]], "La": [[1.507, 9.209, 1.053], [6.714, 1.162, 5.677], [9.693, 3.448, 3.152], [4.185, 10.92, 9.845], [1.492, 8.464, 4.975], [9.21, 7.412, 3.308], [3.898, 4.376, 10.188], [7.251, 5.688, 8.894]], "O": [[1.164, 4.409, 10.315], [0.026, 6.459, 4.4], [2.68, 3.656, 7.869], [3.053, 2.493, 5.549], [8.836, 6.367, 10.421], [1.25, 3.808, 3.695], [6.017, 3.385, 5.225], [4.732, 5.122, 3.696], [9.489, 5.36, 1.682], [2.502, 6.555, 3.472], [9.879, 8.006, 7.622], [9.118, 3.954, 8.545], [5.905, 6.307, 6.493], [10.002, 3.541, 5.707], [5.527, 2.073, 9.98], [9.055, 1.464, 2.043], [10.452, 7.965, 1.008], [7.827, 7.944, 5.563], [4.744, 1.664, 7.508], [5.497, 4.032, 8.238], [7.307, 2.035, 7.885], [3.652, 10.205, 3.646], [7.077, 8.01, 8.465], [5.094, 8.895, 0.08], [3.03, 1.791, 2.904], [8.675, 1.719, 10.373], [6.106, 10.332, 8.78], [2.304, 5.328, 5.886], [8.87, 1.106, 4.963], [0.34, 1.733, 10.006], [0.794, 9.553, 3.108], [5.849, 8.692, 3.605], [3.872, 8.309, 5.463], [2.848, 6.067, 8.332], [4.954, 3.239, 1.255], [2.869, 7.41, 10.732], [8.633, 9.521, 2.211], [0.032, 2.76, 1.145], [4.485, 6.972, 1.702], [2.586, 2.52, 0.221], [0.481, 1.344, 4.689], [3.08, 10.817, 0.887], [8.451, 5.689, 6.732], [7.455, 7.007, 1.577], [3.691, 8.92, 8.666], [7.39, 3.424, 2.807], [7.285, 4.517, 0.193], [2.978, 4.811, 1.652], [8.23, 9.557, 10.352], [2.146, 0.834, 8.052], [0.328, 5.232, 7.635], [5.187, 6.322, 10.187], [10.203, 1.496, 7.613], [8.277, 10.14, 7.51], [0.066, 10.107, 8.862], [7.465, 5.702, 4.3], [5.667, 0.361, 1.85], [0.722, 7.726, 9.583], [5.477, 10.24, 5.693], [10.028, 9.348, 5.077], [10.583, 10.711, 0.728], [1.485, 8.361, 7.373]], "Si": [[0.163, 8.604, 8.3], [7.53, 9.539, 8.866], [7.372, 6.407, 5.764], [1.046, 2.916, 10.899], [4.721, 9.342, 4.524], [5.834, 2.436, 8.452], [4.463, 7.423, 0.108], [3.728, 5.883, 2.636], [1.891, 5.066, 7.466], [8.126, 5.759, 0.792]], "Y": [[4.491, 4.55, 6.13], [5.263, 8.591, 7.268], [6.504, 9.207, 1.705], [10.041, 10.867, 3.408], [6.869, 2.306, 0.976], [10.883, 6.117, 10.837]]}}, "run_times": ["melt and quench on the learned potential PET-MAD-S 1.6 (with VASP's single points, to correct its pressure), 6 runs (97 to 100 atoms): 6,063 to 8,532 s each on 4 vCPUs (AMD EPYC, Intel Xeon).", "r²SCAN+rVV10 relaxation in VASP, 6 runs (97 to 100 atoms): 261 to 774 s each on 16 vCPUs (AMD EPYC, Intel Xeon).", "r²SCAN response to a field in VASP, 4 runs (100 atoms): 1,030 to 3,388 s each on 16 vCPUs (AMD EPYC, Intel Xeon).", "r²SCAN+rVV10 force constants in VASP, 4 runs (100 atoms): 645 to 1,309 s each on 16 vCPUs (AMD EPYC).", "r²SCAN+rVV10 elastic constants in VASP, 6 runs (97 to 100 atoms): 895 to 1,634 s each on 16 vCPUs (AMD EPYC, Intel Xeon).", "HSE06 levels in VASP, 4 runs (100 atoms): 247 to 333 s each on 16 vCPUs (AMD EPYC).", "r²SCAN optical spectrum in VASP, 4 runs (100 atoms): 496 to 1,377 s each on 16 vCPUs (AMD EPYC, Intel Xeon)."]}